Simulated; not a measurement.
{"formula": "CaAu4In", "space_group": "Cmmm", "property": "plasma frequency and Fermi velocity", "method": {"name": "r²SCAN", "program": "The DFT code and BoltzTraP2 26.3.1", "known_error": "In our tests on 28 metals, its plasma frequencies missed the measured ones by 13% in the median and were mostly too high, most of all in the magnets Fe and FeSn, at 1.7 and 2.6 times the measured."}, "notes": ["BoltzTraP2 interpolated the bands from 290 irreducible k-points. The sums over the Fermi surface are at 300 K, without spin–orbit coupling. The plasma frequency is Drude's, unscreened. All electrons are taken to have one mean free path λ, which isn't calculated. Correlations that make electrons heavier are left out."], "values": {"plasma_frequency_eV": 6.15, "rms_fermi_velocity_1e5_m_per_s": 9.69, "resistivity_times_mean_free_path_1e-16_ohm_m2": 13.1, "lowest_plasma_frequency_eV": 5.51, "highest_plasma_frequency_eV": 6.53, "resistivity_times_mean_free_path_along_best_axis_1e-16_ohm_m2": 11.8, "resistivity_times_mean_free_path_along_worst_axis_1e-16_ohm_m2": 15.9}, "structure": {"cell": {"a": 5.182, "b": 8.927, "c": 5.159}, "sites": [["Ca", "2a", 0, 0, 0], ["Au", "4i", 0, 0.3358, 0], ["Au", "4j", 0, 0.1715, 0.5], ["In", "2c", 0.5, 0, 0.5]], "relaxed_in": "r²SCAN", "starting_structure": "a calculated one from the Alexandria database"}, "ground_state": {"method": "r²SCAN", "program": "dft", "energy_above_hull_meV_per_atom": 68, "magnetic_order": "none"}, "notes_on_the_results": {"notes": ["The plasma frequency is 6.53 eV along c, 6.37 along b and 5.51 along a, with a root mean square of 6.15. On their own k-mesh, these sums have 0.31 states per eV and atom at the Fermi level.", "The resistivity times λ is 11.8 × 10⁻¹⁶ Ω m² along b, 12.3 along c and 15.9 along a, with a harmonic mean of 13.1."]}, "run_times": {"this_property": ["r²SCAN single point with band energies (6 atoms, 384 k-points, bands at 125 k-points): 30 s on 4 vCPUs (Intel Xeon).", "r²SCAN single point with band energies, 2 runs (6 atoms, 384 k-points): 13 s (bands at 290 k-points) and 14 s (bands at 320 k-points) on 16 vCPUs (Intel Xeon).", "BoltzTraP2, band interpolation and Boltzmann transport, 2 runs (6 atoms, 4 bands): 12 s (125 irreducible k-points) and 12 s (290 irreducible k-points) on 4 vCPUs (AMD EPYC).", "Together these used 11 vCPU-minutes."]}}